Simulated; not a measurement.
{"formula": "ScHCl2", "space_group": "P6_3/mmc", "property": "orbital make-up of the electronic states", "method": {"name": "r²SCAN+rVV10, with Löwdin's projections of the states", "program": "our DFT code", "known_error": "In our tests on 61 crystals, our DFT code and VASP agreed within 0.05 eV on a centre and 1 point on a share nine times in ten, but another choice of orbitals often changes a share by 10 to 60% of itself, and typically moves a centre by 0.1 eV, or by 0.3 for an early metal's d and 0.7 for a metal's p."}, "notes": ["Our DFT code projects the states on free atoms' orbitals, made orthogonal by Löwdin's method, and our own script averages over energy, so counts and shares are approximate.", "A shell's centre is the mean energy of the middle 80% of its filled states, over all its element's atoms, and its marks are the means around their 10% and 90% points. Its count includes its share of the bonds, so a formally empty shell has one too.", "Energies are from the valence-band top, and states are counted down to −12 eV, or −17 for Sc 3d and Cl 3p. A shell may have gaps between its marks, so its centre is a mean and needn't be a level. Weight in a distant band can pull a mark far out, and the centre too.", "The shares of the highest filled and the lowest empty state are means over any states that are degenerate with them. Those within 0.3 eV can differ, since a flatter band nearby can outweigh that state.", "The rest of the states lies in shells that aren't named, such as most elements' outer s, or in no orbital, as between the atoms. Most metals' empty p shells aren't projected on, so their neighbours' counts and shares take in part of that weight.", "The d shell of Sc is wide enough to take in part of the neighbours' states, so its weight in the filled states can be too high.", "The remaining notes are on the crystal's structure and ground state.", "The gap of a halide in r²SCAN+rVV10 is typically 25 to 35% too narrow, by our tests."], "values": {"filled_shells": {"Sc 3d": {"electrons_per_atom": 1.7, "centre_eV": null, "lower_mark_eV": null, "upper_mark_eV": -0.9}, "H 1s": {"electrons_per_atom": 1.2, "centre_eV": -2.94, "lower_mark_eV": -5.1, "upper_mark_eV": -0.7}, "Cl 3p": {"electrons_per_atom": 5.4, "centre_eV": -2.81, "lower_mark_eV": -4.5, "upper_mark_eV": -1.6}}, "shares_within_0.3_eV_of_the_valence_band_top_percent": {"Cl 3p": 54, "H 1s": 29, "Sc 3d": 15, "the rest": 2}, "shares_within_0.3_eV_of_the_conduction_band_bottom_percent": {"Sc 3d": 83, "Cl 3p": 13, "the rest": 3}, "shares_of_the_highest_filled_state_percent": {"Cl 3p": 54, "H 1s": 33, "Sc 3d": 10, "the rest": 3}, "shares_of_the_lowest_empty_state_percent": {"Sc 3d": 80, "Cl 3p": 15, "the rest": 5}}, "structure": {"cell": {"a": 3.464, "c": 12.882}, "sites": [["Sc", "2b", 0, 0, 0.25], ["H", "2c", "1/3", "2/3", 0.25], ["Cl", "4f", "1/3", "2/3", 0.6184]], "relaxed_in": "r²SCAN+rVV10", "starting_structure": "a calculated one from the Open Quantum Materials Database"}, "ground_state": {"method": "r²SCAN+rVV10", "program": "our DFT code", "energy_above_hull_meV_per_atom": 0, "magnetic_order": "none"}, "notes_on_the_results": {"notes": ["Part of Sc 3d lies far down, among the s bands, which pull its lower mark down to −9.0 eV, and can pull its centre too, which comes out at −2.78 eV, so neither is given as a value."]}, "run_times": {"this_property": ["Our DFT code, r²SCAN+rVV10 single point with density of states (8 atoms, 192 k-points, 1,620-point k-mesh for the density of states): 6 s on 16 vCPUs (Intel Xeon)."]}}